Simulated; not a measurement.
{"subject": "Segregation of C to the coincidence interface of Ru(0001) with Si-terminated 3C-SiC(111)", "series": ["Guests at the coincidence interface of Ru(0001) with Si-terminated 3C-SiC(111), in which the guest changes", "C at the interfaces of Ru (hcp), in which the other material or the faces that meet changes"], "method": "Plane-wave PAW r²SCAN, at a cutoff of 450 eV, with no spin–orbit coupling, zero-point energy or entropy. The periodic cell has 156 sites and one guest for every 0.76 nm² of the interface, 9.4 Å from its images. Its size is fixed, and its second interface, whose atoms are held, is 14.8 Å away across the Ru. The learned potential PET-MAD proposed forms at the interface from 48 starts. r²SCAN relaxed 8 of those forms, mostly the likeliest to be lowest. The perfect crystal, in a cell of 96 sites, was searched likewise. The starts had the guest both on sites and in holes, and an atom that it replaces goes to the perfect crystal. A guest beside a vacancy wasn't tried, and a large one may lie lower there. Nor was it tried on the sites of the SiC or inside that, where it may lie lower. Relaxations ran to 0.015 eV/Å, looser than the program's default, on 6 k-points with a Gaussian smearing of 0.25 eV. Each energy is a single point on 31 k-points, at a smearing of 0.15 eV, with a search for lower electronic states, extrapolated to no smearing. In those the program solves a few k-points and interpolates to the rest, which isn't its default, and the search's trials take a coarser mesh. The other cells' meshes are about as dense. The other methods are such single points on r²SCAN's lowest structures, scaled to their own volume of Ru: PBEsol (390 eV, lengths × 0.9954) and RPBE (390 eV, lengths × 1.0116). Neighbours are an element's atoms up to 1.25 times as far as its nearest. A segregation energy is a form's energy less that of the guest's lowest form in the perfect crystal, so a negative one means that the interface binds it. Whether the guest would dissolve or precipitate isn't tested.", "known_errors": "In our tests on 6 cases at interfaces, twice the area moved the lowest segregation energy by 0.04 eV on average (8% of the mean size, and at most 0.11 eV), and the change in the work of separation by 0.07 eV on average (8% of the mean size, and at most 0.18 eV). Harder searches on other potentials found a form over 0.05 eV lower, in the bulk or at the interface, in none of 20 random cases, and on the faces in 4 of 20. None of those tests had a compound wire or SiO2. ", "lab_check": "Too few measurements could be compared to pass or fail our segregation energies at interfaces. Against the only one, a loosely measured enthalpy at Al's interface with Al₂O₃, r²SCAN bound the guest too weakly, by 57% of the measured size.", "clean_interface": {"method": "r²SCAN", "surface_cells_of_wire_and_partner": [4, 3], "angle_between_their_shortest_lattice_vectors_deg": 30.0, "wire_strain_percent": 0, "partner_principal_strains_percent": [1.4, 1.4], "wire_thickness_A": 14.8, "partner_thickness_A": 10.3, "wire_atoms_in_a_full_layer": 12, "wire_atoms_added_at_the_interface": 0, "wires_outer_layers": [{"atoms": 12, "spacing_from_the_partners_first_layer_A": 2.27}], "pairs_across_the_interface": {"Ru-C": {"shortest_A": 2.71}, "Ru-Si": {"shortest_A": 2.44, "within_3.08_A": {"pairs_per_nm2": 23.7, "mean_A": 2.65}}}, "work_of_separation_J_m2": 4.11, "work_of_parting_one_layer_within_the_wire_J_m2": 5.15, "found_by": "learned potentials' searches over translations and the number of the wire's atoms, with the lowest forms relaxed in r²SCAN. The orientation and termination were chosen, and the interface was kept sharp."}, "in_the_perfect_crystal": [{"form": "interstitial", "r²SCAN": {"nearest_site_of_the_clean_cell_A": 1.89, "guest_to_neighbours_A": {"Ru": [2.0, 2.0, 2.0, 2.0, 2.0, 2.0]}, "guest_Voronoi_volume_A3": 8.0, "largest_move_of_the_host_A": 0.11, "guest_Bader_charge_e": -0.9}}, {"form": "off its site, with one Ru site left empty 1.6 Å away", "r²SCAN": {"site_without_the_guest": {"neighbours": "12 Ru at a mean 2.67 Å", "Voronoi_volume_A3": 13.5}, "guest_off_that_site_A": 1.59, "guest_to_neighbours_A": {"Ru": [1.97, 1.97, 1.97, 1.98, 2.2]}, "guest_Voronoi_volume_A3": 11.5, "largest_move_of_the_host_A": 0.08, "guest_Bader_charge_e": -0.76, "above_the_lowest_eV": 1.9}}], "at_the_interface": [{"form": "interstitial, 2.0 Å from the plane", "such_places_per_nm2": 11.84, "r²SCAN": {"nearest_site_of_the_clean_cell_A": 1.69, "guest_to_neighbours_A": {"Ru": [1.95, 1.97, 1.98, 2.02, 2.03, 2.21]}, "guest_Voronoi_volume_A3": 8.4, "largest_move_of_the_host_A": 0.38, "guest_Bader_charge_e": -0.87, "segregation_energy_eV": -0.64}}, {"form": "interstitial, 2.1 Å from the plane", "such_places_per_nm2": 3.95, "r²SCAN": {"nearest_site_of_the_clean_cell_A": 1.8, "guest_to_neighbours_A": {"Ru": [1.95, 1.95, 1.95, 2.05, 2.05, 2.05]}, "guest_Voronoi_volume_A3": 8.0, "largest_move_of_the_host_A": 0.16, "guest_Bader_charge_e": -0.88, "segregation_energy_eV": -0.5}}, {"form": "interstitial, 0.3 Å from the plane", "such_places_per_nm2": 11.84, "r²SCAN": {"nearest_site_of_the_clean_cell_A": 1.62, "guest_to_neighbours_A": {"Si": [1.85], "Ru": [1.88, 1.94, 1.94]}, "guest_Voronoi_volume_A3": 9.9, "largest_move_of_the_host_A": 0.29, "guest_Bader_charge_e": -1.21, "segregation_energy_eV": -0.47}}, {"form": "interstitial, 2.3 Å from the plane", "such_places_per_nm2": 3.95, "r²SCAN": {"nearest_site_of_the_clean_cell_A": 1.24, "guest_to_neighbours_A": {"Ru": [1.85, 1.95, 1.95, 1.95]}, "guest_Voronoi_volume_A3": 9.9, "largest_move_of_the_host_A": 0.61, "guest_Bader_charge_e": -0.67, "segregation_energy_eV": -0.24}}, {"form": "interstitial, 0.2 Å from the plane, towards the SiC", "such_places_per_nm2": 3.95, "r²SCAN": {"nearest_site_of_the_clean_cell_A": 1.66, "guest_to_neighbours_A": {"C": [1.56], "Ru": [2.05, 2.05, 2.05]}, "guest_Voronoi_volume_A3": 8.4, "largest_move_of_the_host_A": 0.17, "guest_Bader_charge_e": -0.85, "segregation_energy_eV": -0.11}}, {"form": "interstitial, 4.2 Å from the plane", "such_places_per_nm2": 3.95, "r²SCAN": {"nearest_site_of_the_clean_cell_A": 1.88, "guest_to_neighbours_A": {"Ru": [2.0, 2.0, 2.0, 2.0, 2.0, 2.01]}, "guest_Voronoi_volume_A3": 8.1, "largest_move_of_the_host_A": 0.13, "guest_Bader_charge_e": -0.92, "segregation_energy_eV": 0.17}}], "lowest_form": {"segregation_energy_eV": {"r²SCAN": -0.64, "PBEsol": -0.6, "RPBE": -0.58}, "agreement": "The methods agree on the sign. In r²SCAN, PBEsol and RPBE the interface binds the guest. They span 0.06 eV, or 9% of the largest."}, "cohesion": {"method": "The cell is parted between its two materials by 13 Å of vacuum, with a dipole correction, and relaxed. The change in the work of separation is the guest's energy on the faces less that in its lowest form at the interface (Rice and Wang's measure), so a positive one strengthens it and a negative one embrittles it. This is ideal brittle parting, with no plasticity, and it matters only as far as the guest gathers there. r²SCAN relaxed 5 of the potential's forms on the faces. The two materials stay joined at the cell's second interface.", "lab_check": "This sort missed its lab check, of the sign of a guest's effect on adhesion. With the guest in the lowest form that counted on either face, r²SCAN (in some cases r²SCAN+rVV10) had the right sign in 12 of 13 cases where it lowers a measured adhesion, and in 6 of 11 where it raises one (3 of 11 before we found values on oxides' faces unsound, and stopped counting them). With the guest kept on the wire's face those were 9 of 13 and 9 of 11. Most of the measurements are loose, and a bare face can be far more reactive than a real one.", "doubts": ["Some of these results are doubtful; see the notes after them."], "with_the_guest_on_the_face_of_the_wire": {"form": "added, 1.0 Å beyond the outermost plane of the face of Ru", "r²SCAN": {"guest_to_neighbours_A": {"Ru": [1.92, 1.92, 1.92]}, "largest_move_of_the_host_A": 0.12, "guest_Bader_charge_e": -0.68, "change_in_work_function_eV": 0.19, "segregation_energy_eV": -1.72}, "change_in_work_of_separation_eV_per_guest": {"r²SCAN": -1.08, "PBEsol": -0.98, "RPBE": -0.97}, "at_this_coverage": {"r²SCAN": {"J_m2": -0.23, "percent_of_the_clean_work": -5.5}}, "agreement": "The methods agree on the sign. In r²SCAN, PBEsol and RPBE it lowers the work of separation of the interface. They span 0.11 eV, or 10% of the largest."}, "with_the_guest_on_the_face_of_the_other_material": {"form": "added, 0.8 Å beyond the outermost plane of the face of SiC", "r²SCAN": {"guest_to_neighbours_A": {"C": [1.68], "Si": [1.94, 1.94, 1.94]}, "largest_move_of_the_host_A": 0.28, "guest_Bader_charge_e": -1.69, "change_in_work_function_eV": -1.17, "segregation_energy_eV": -0.9}, "change_in_work_of_separation_eV_per_guest": {"r²SCAN": -0.27, "PBEsol": -0.62, "RPBE": -0.37}, "at_this_coverage": {"r²SCAN": {"J_m2": -0.06, "percent_of_the_clean_work": -1.4}}, "agreement": "The methods agree on the sign. In r²SCAN, PBEsol and RPBE it lowers the work of this parting, which isn't the easiest. They span 0.35 eV, or 56% of the largest."}, "notes_on_the_results": {"doubts": ["In r²SCAN, PBEsol and RPBE, on the faces, the cell without the guest is magnetic, and the guest can change its moments."]}}, "structure": {"about": "The lowest form at the interface, relaxed in r²SCAN, in Å, from the guest outwards. The interface is normal to z.", "cell": [[8.113, 4.684, 0.0], [-8.113, 4.684, 0.0], [0.0, 0.0, 25.065]], "atoms": "C 0.00 0.00 0.00; Ru -1.42 0.98 0.90; Ru 0.03 -1.48 1.31; Ru 1.46 1.04 0.83; Ru -1.39 -0.63 -1.32; Ru 1.39 -0.66 -1.32; Ru -0.01 1.77 -1.31; Ru 2.72 -1.42 0.80; Ru -2.78 -1.41 0.81; Ru -0.01 -2.95 -1.29; Si -0.99 0.20 3.16; Ru -0.04 3.31 0.81; Ru -2.73 1.75 -1.31; Ru 2.72 1.76 -1.31; Ru -0.01 -1.41 -3.41; Ru 1.35 0.94 -3.42; Ru -1.37 0.95 -3.41; Si 1.85 -1.43 3.13; C -0.04 -1.43 3.64; Si 1.75 1.65 3.13; Ru -1.34 -3.70 0.78; Ru 1.37 -3.77 0.79; C -0.03 1.69 3.83; Ru -2.69 -2.94 -1.29; Ru 2.69 -2.94 -1.29; Ru -4.04 0.99 0.78; Ru 4.08 0.93 0.78; Ru -4.05 -0.62 -1.28; Ru 4.05 -0.60 -1.27; Si -0.99 -3.08 3.13; Si -0.88 3.24 3.10; Ru 2.71 -1.40 -3.44; Ru -2.72 -1.41 -3.45; C 2.68 0.13 3.82; C -2.76 0.13 3.83; Ru 0.00 3.29 -3.42; Si -3.59 -1.43 3.12; Si -3.66 1.65 3.10; Ru 1.34 -3.74 -3.40; Ru -1.36 -3.75 -3.40; Ru 4.05 0.95 -3.40; Ru -4.07 0.94 -3.40; Si 4.45 0.18 3.10; C 2.68 -2.99 3.81; C -2.75 -2.99 3.82; Ru -5.40 -1.36 0.85; Ru 5.40 -1.37 0.86; Ru 1.35 -0.62 -5.54; Ru -1.36 -0.62 -5.54; Ru -0.01 1.72 -5.53; Si -0.03 -1.43 5.61; Si -0.03 1.70 5.68; C -0.03 -4.56 3.81; Si 2.68 0.13 5.68; Ru -0.01 -2.97 -5.55; Si -2.74 0.14 5.68; C 0.87 0.12 6.26; Ru 2.69 1.72 -5.55; Ru -2.72 1.72 -5.55; Ru 5.40 -1.39 -3.40; Ru -5.41 -1.39 -3.40; C 5.38 -1.43 3.66; C -1.81 -1.43 6.26; C -5.44 -1.42 3.67; C -1.84 1.71 6.27; Ru 2.69 -2.97 -5.53; Ru -2.71 -2.97 -5.53; Ru 4.05 -0.62 -5.55; Ru -4.07 -0.62 -5.55; Ru -6.76 -0.61 -1.28; Ru 6.76 -0.63 -1.27; Si 2.68 -2.99 5.67; Si -2.74 -2.99 5.67; C 0.87 -2.97 6.26; Si -6.37 0.18 3.10; C 0.89 3.26 6.27; Si -0.03 -4.55 5.67; C 3.59 -1.43 6.27; C 3.57 1.71 6.27; C -4.54 0.13 6.28; Ru -0.01 -1.41 -7.66; Ru -1.36 0.93 -7.68; Ru 1.34 0.94 -7.68; Si 5.38 -1.42 5.61; Si -5.44 -1.42 5.62; Si 0.87 0.13 8.16; Ru 2.69 -1.41 -7.69; Ru -2.72 -1.41 -7.69; Ru -0.01 3.27 -7.69; Si -1.81 -1.42 8.16; Si -1.83 1.71 8.16; Ru 1.34 -3.75 -7.68; Ru -1.36 -3.75 -7.68; Si 0.87 -2.97 8.15; Ru 4.04 0.94 -7.68; Ru -4.07 0.94 -7.69; Ru 6.75 -0.62 -5.54; Ru -6.77 -0.62 -5.55; C -0.93 0.16 8.77; Si 0.89 3.26 8.16; C 6.28 0.12 6.27; Si 3.59 -1.42 8.16; C 1.80 -1.42 8.77; Si 3.58 1.71 8.16; C 1.77 1.69 8.77; C -0.94 -3.00 8.77; Si -4.54 0.13 8.16; C -0.91 3.26 8.77; Ru 5.40 -1.41 -7.67; Ru -5.42 -1.41 -7.67; C -3.61 -1.42 8.77; C -3.64 1.69 8.77; C 4.48 0.16 8.77; Ru 1.34 -0.62 -9.81; Ru -1.38 -0.63 -9.81; Ru -0.02 1.71 -9.80; Ru -0.01 -2.98 -9.81; Si 6.28 0.13 8.16; Ru 2.69 1.70 -9.81; Ru -2.72 1.70 -9.81; Ru 2.69 -2.97 -9.80; Ru -2.72 -2.97 -9.80; Ru 4.03 -0.63 -9.81; Ru -4.06 -0.62 -9.81; Si -0.92 0.14 10.67; C -6.34 0.16 8.77; Si 1.77 -1.41 10.67; Si 1.79 1.72 10.67; Si -0.91 -2.97 10.67; Si -0.93 3.27 10.67; C -0.02 -1.41 11.14; Si -3.63 -1.41 10.67; Si -3.62 1.72 10.67; C -0.02 1.71 11.35; Si 4.49 0.14 10.67; C 2.69 0.15 11.32; C -2.72 0.15 11.32; Ru -0.02 -1.41 -11.83; Ru 6.75 -0.62 -9.81; Ru -6.79 -0.63 -9.81; Ru 1.34 0.93 -11.88; Ru -1.37 0.92 -11.88; C 2.69 -2.97 11.35; C -2.72 -2.97 11.35; C -0.02 -4.54 11.32; Ru 2.68 -1.41 -11.88; Ru -2.73 -1.41 -11.88; Ru -0.02 3.27 -11.88; Si -6.33 0.14 10.67; C 5.39 -1.41 11.14; C -5.43 -1.41 11.14; Ru 1.33 -3.76 -11.88; Ru -1.36 -3.75 -11.88; Ru 4.04 0.92 -11.88; Ru -4.07 0.93 -11.88; Ru 5.39 -1.41 -11.83; Ru -5.43 -1.41 -11.83"}, "run_times": ["relaxations with the learned potential PET-MAD, which propose the guest's sites, 4 runs (96 to 156 atoms): 153 to 318 s each on 16 vCPUs (AMD EPYC).", "r²SCAN relaxation, 14 runs (96 to 157 atoms): 79 to 1,162 s each on 8 vCPUs (AMD EPYC, Intel Xeon).", "r²SCAN single point, with a search for lower electronic states, in the DFT code, 3 runs (96 to 97 atoms): 659 to 992 s each on 8 vCPUs (AMD EPYC, Intel Xeon).", "PBEsol stresses of the perfect crystal, for its lattice, in the DFT code (2 atoms): 13 s on 16 vCPUs (AMD EPYC).", "PBEsol single point, with a search for lower electronic states, in the DFT code, 2 runs (96 to 97 atoms): 377 to 459 s each on 8 vCPUs (AMD EPYC).", "RPBE stresses of the perfect crystal, for its lattice, in the DFT code (2 atoms): 13 s on 16 vCPUs (AMD EPYC).", "RPBE single point, with a search for lower electronic states, in the DFT code, 2 runs (96 to 97 atoms): 478 to 1,149 s each on 8 vCPUs (AMD EPYC, Intel Xeon).", "r²SCAN single point, with a search for lower electronic states, in the DFT code (156 atoms): 983 s on 16 vCPUs (AMD EPYC).", "r²SCAN single point, with a search for lower electronic states, in the DFT code, 9 runs (156 to 157 atoms): 45 to 143 s each on one H200.", "r²SCAN single point, with a search for lower electronic states, in the DFT code (157 atoms): 43 s on one H100.", "PBEsol single point, with a search for lower electronic states, in the DFT code, 2 runs (156 to 157 atoms): 398 to 613 s each on 16 vCPUs (AMD EPYC, Intel Xeon).", "RPBE single point, with a search for lower electronic states, in the DFT code, 2 runs (156 to 157 atoms): 423 to 522 s each on 16 vCPUs (AMD EPYC).", "r²SCAN relaxation, 3 runs (156 to 157 atoms): 30 to 40 s each on one H200.", "r²SCAN relaxation, 4 runs (157 atoms): 846 to 1,198 s each on 16 vCPUs (AMD EPYC).", "PBEsol single point, with a search for lower electronic states, in the DFT code, 4 runs (156 to 157 atoms): 58 to 78 s each on one H200.", "RPBE single point, with a search for lower electronic states, in the DFT code, 4 runs (156 to 157 atoms): 56 to 73 s each on one H200."]}